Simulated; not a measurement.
{"series": "Reduction of V(V) with 2 × L, at a net charge of −1, to V(IV), with a proton for each electron", "what_changes": "the ligand L", "about": "These values are gathered from the members' own records, and the series may have further members that aren't given here. A pair of members is compared in the methods that have both. The methods disagree on it if two put it in opposite orders, each by more than any stated margin, and it's otherwise too close to tell if one is within that margin. Signs are counted likewise. A percentage is null where the mean size is within the margin. Agreement between methods doesn't show that they're right.", "quantities": [{"quantity": "standard potential against the hydrogen electrode, in V, with 12 outer waters", "methods_and_checks": ["Single points in def2-TZVPD and SMD water, with any CCSD(T) in a local approximation (DLPNO) and near its basis limit, on B3LYP-D4's structures and vibrations of the lowest forms that a learned potential proposed, at 25 °C. Any CCSD(T) has ωB97M-V's outer waters. All methods share their arrangements, which scatter by about 6 kJ/mol a solute, so small differences between members may be chance. Against 76 potentials that were measured, or follow from measured constants, ωB97M-V's values with 12 outer waters were 0.20 V off on average (34% of their mean size), with a mean error of +0.12. The other methods' average misses were: PBE0-D3(BJ) 0.19, r²SCAN-D4 0.31, CCSD(T) 0.08 (on 12). Between like-charged cases that differ only in the ion or the ligand, the 104 changes were off by 35% of their measured mean size, and 96% of the 83 of 0.2 V or more had the right sign. Within one oxidation state, the 46 changes were off by 14% of their measured mean size, and 100% of the 35 of 0.2 V or more had the right sign. The check of ωB97M-V, whose marks were 0.3 V, 50% and 85%, was passed."], "members": [{"member": "chloride", "note": "[VO₂Cl₂]⁻ + H₂O + H⁺ + e⁻ ⇌ [VOCl₂(OH)(H₂O)]⁻.", "ωB97M-V": 1.21, "PBE0-D3(BJ)": 0.93, "r²SCAN-D4": 0.44}, {"member": "fluoride", "note": "[VO₂F₂]⁻ + H₂O + H⁺ + e⁻ ⇌ [VOF₂(OH)(H₂O)]⁻.", "ωB97M-V": 1.15, "PBE0-D3(BJ)": 0.94, "r²SCAN-D4": 0.51}], "agreement": {"margin": 0.05, "all methods": {"on_each_member's_sign": {"agree": 2, "disagree": 0}, "on_each_pair's_order": {"agree": 0, "disagree": 1}}, "PBE0-D3(BJ) against ωB97M-V": {"on_each_member's_sign": {"agree": 2, "disagree": 0}, "on_each_pair's_order": {"agree": 0, "disagree": 0, "too_close_to_tell": 1}, "mean_difference": -0.245, "mean_absolute_difference_as_percent_of_the_mean_size": 20.8, "mean_absolute_difference_in_changes_between_members_as_percent_of_their_mean_size": 116.7}, "r²SCAN-D4 against ωB97M-V": {"on_each_member's_sign": {"agree": 2, "disagree": 0}, "on_each_pair's_order": {"agree": 0, "disagree": 1}, "mean_difference": -0.705, "mean_absolute_difference_as_percent_of_the_mean_size": 59.7, "mean_absolute_difference_in_changes_between_members_as_percent_of_their_mean_size": 216.7}}}, {"quantity": "standard potential against the hydrogen electrode, in V, with no outer waters", "methods_and_checks": ["Single points in def2-TZVPD and SMD water, with any CCSD(T) in a local approximation (DLPNO) and near its basis limit, on B3LYP-D4's structures and vibrations of the lowest forms that a learned potential proposed, at 25 °C. Each species' form was chosen by ωB97M-V, allowing for outer waters, and so needn't be its lowest without them, or in another method. Against 76 potentials that were measured, or follow from measured constants, ωB97M-V's values with no outer waters were 0.47 V off on average (83% of their mean size), with a mean error of +0.43. The other methods' average misses were: PBE0-D3(BJ) 0.36, r²SCAN-D4 0.27, LC-ωPBE-D3(BJ) 0.44, CCSD(T) 0.29 (on 12). Between like-charged cases that differ only in the ion or the ligand, the 104 changes were off by 29% of their measured mean size, and 99% of the 83 of 0.2 V or more had the right sign. Within one oxidation state, the 46 changes were off by 18% of their measured mean size, and 100% of the 35 of 0.2 V or more had the right sign. The check of ωB97M-V, whose marks were 0.3 V, 50% and 85%, was missed."], "members": [{"member": "chloride", "note": "[VO₂Cl₂]⁻ + H₂O + H⁺ + e⁻ ⇌ [VOCl₂(OH)(H₂O)]⁻.", "ωB97M-V": 0.83, "PBE0-D3(BJ)": 0.62, "r²SCAN-D4": 0.15, "LC-ωPBE-D3(BJ)": 0.79}, {"member": "fluoride", "note": "[VO₂F₂]⁻ + H₂O + H⁺ + e⁻ ⇌ [VOF₂(OH)(H₂O)]⁻.", "ωB97M-V": 0.64, "PBE0-D3(BJ)": 0.43, "r²SCAN-D4": -0.04, "LC-ωPBE-D3(BJ)": 0.56}], "agreement": {"margin": 0.05, "all methods": {"on_each_member's_sign": {"agree": 1, "disagree": 0, "too_close_to_tell": 1}, "on_each_pair's_order": {"agree": 1, "disagree": 0}}, "PBE0-D3(BJ) against ωB97M-V": {"on_each_member's_sign": {"agree": 2, "disagree": 0}, "on_each_pair's_order": {"agree": 1, "disagree": 0}, "mean_difference": -0.21, "mean_absolute_difference_as_percent_of_the_mean_size": 28.6, "mean_absolute_difference_in_changes_between_members_as_percent_of_their_mean_size": 0.0}, "r²SCAN-D4 against ωB97M-V": {"on_each_member's_sign": {"agree": 1, "disagree": 0, "too_close_to_tell": 1}, "on_each_pair's_order": {"agree": 1, "disagree": 0}, "mean_difference": -0.68, "mean_absolute_difference_as_percent_of_the_mean_size": 92.5, "mean_absolute_difference_in_changes_between_members_as_percent_of_their_mean_size": 0.0}, "LC-ωPBE-D3(BJ) against ωB97M-V": {"on_each_member's_sign": {"agree": 2, "disagree": 0}, "on_each_pair's_order": {"agree": 1, "disagree": 0}, "mean_difference": -0.06, "mean_absolute_difference_as_percent_of_the_mean_size": 8.2, "mean_absolute_difference_in_changes_between_members_as_percent_of_their_mean_size": 21.1}}}]}